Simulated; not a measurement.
{"material": "amorphous Ge₂₅Si₆Te₄₁Se₂₈", "family": "selector and phase-change alloys", "design": {"base": "Te", "second": "Se", "second_percent": 28, "third": "Ge", "third_percent": 25, "fourth": "Si", "fourth_percent": 6}, "nominal_atomic_percent": {"Ge": 25.0, "Se": 28.0, "Si": 6.0, "Te": 41.0}, "method": "One cell of this glass, which learned potentials quenched from the melt and DFT then relaxed. One cell's values scatter about the glass's. The melts were cooled under a load, which was chosen to bring six trial glasses near their measured densities. So fast a quench leaves more disorder than a real glass has, and the composition may really crystallise or unmix. VASP then calculated the cells in r²SCAN+rVV10 at one k-point, without spin. A cell counts as relaxed if no force is over 0.15 eV/Å. A learned potential proposes how the ions follow a strain or a field, and directions in which it slides are pinned. That can leave one cell's modulus a fifth too high. The moduli are Voigt's averages, an upper bound. Neighbours are counted within 0.4 Å of the sum of their covalent radii but not across four-membered rings, and their means are over the atoms. The mean bond length averages each kind of bond's median. The formation energy is from the elements' crystals and molecules, whose runs had their own cutoff and k-meshes, with no correction. The electrons' responses are plain r²SCAN's. The spectrum is of independent electrons on a finer mesh, with the empty bands raised by HSE06's shift. Tauc's line is fitted where α is 100,000 to 400,000 per cm. The index is at 1550 nm, from that spectrum alone. The index leaves out the defects' absorption, below the Tauc gap or under 0.25 eV in r²SCAN. A nearly gapless cell's index can be a fifth from the others'.", "check_against_measurements": {"summary": "Against measurements on chalcogenide films and glasses, this method's mean error, and its root-mean-square error in a change, were: density 3% low and 4% (32 cases, and 1 with no value); Young's modulus 14% low and 20% (32 cases); index 7% high and 11% (18 cases); dielectric constant κ 4% high and 24% (8 cases, and 2 with no value); Tauc gap 22% low and 29% (27 cases). Over amorphous materials of all sorts, they were 1% high and 2% for 50 bond lengths, and 1% high and 13% for 53 coordination numbers. Between like materials the Tauc gap did no better than predicting no change. There were too few cases to judge dielectric constant κ. No formation energy or thermal conductivity was compared.", "properties": {"density": {"bar": "met", "least_change_taken_as_resolved": "10%"}, "Young's modulus": {"bar": "missed, with an error in a change of 20%, against a bar of 13% and 44% for predicting no change", "least_change_taken_as_resolved": "22%"}, "refractive index": {"bar": "missed, with an error in a change of 11%, against a bar of 3.5% and 22% for predicting no change", "least_change_taken_as_resolved": "13%"}, "mean bond length": {"bar": "missed, with an error in a change of 2.7% among films, against a bar of 2% and 22% for predicting no change", "least_change_taken_as_resolved": "4%"}, "mean coordination number": {"bar": "missed, with an error in a change of 13% (15% among films), against a bar of 10% and 69% for predicting no change", "least_change_taken_as_resolved": "17%"}}, "failed": {"Tauc gap, between like materials": "an error in a change of 29%, against a bar of 9% and 24% for predicting no change"}}, "atoms_in_the_cell": {"Ge": 25, "Se": 28, "Si": 6, "Te": 41}, "density_g_per_cm3": 4.797, "youngs_modulus_gpa": 20.056, "mean_coordination": 2.64, "mean_bond_length_angstrom": 2.533, "formation_energy_ev_per_atom": -0.09, "static_dielectric_constant": 13.672, "refractive_index": 3.256, "tauc_gap_ev": 1.051, "bulk_modulus_gpa": 14.078, "shear_modulus_gpa": 7.943, "electronic_dielectric_constant": 9.587, "hse06_gap_between_levels_at_gamma_ev": 1.055, "failures": [], "structure_from_the_learned_potential": {"cubic_cell_side_angstrom": 14.794, "positions_angstrom": {"Ge": [[10.51, 7.421, 4.193], [9.921, 0.203, 10.753], [6.694, 2.082, 7.214], [14.61, 4.901, 3.05], [4.673, 8.262, 12.721], [10.838, 9.238, 6.033], [0.211, 1.457, 8.858], [8.245, 13.278, 10.062], [6.366, 1.535, 1.521], [9.149, 6.109, 7.64], [13.08, 1.886, 10.346], [2.537, 13.105, 8.291], [12.599, 11.849, 4.04], [13.92, 11.991, 13.913], [3.032, 1.984, 0.336], [9.736, 12.351, 13.808], [11.699, 3.533, 6.017], [14.301, 11.223, 7.206], [3.82, 7.322, 4.343], [2.641, 10.035, 8.639], [6.826, 7.914, 4.993], [7.872, 13.38, 0.437], [10.694, 4.943, 1.539], [9.44, 2.444, 9.829], [5.704, 14.778, 8.084]], "Se": [[6.154, 14.418, 10.375], [3.42, 0.421, 7.597], [4.649, 12.079, 13.166], [5.581, 5.887, 5.142], [6.0, 12.797, 6.874], [2.954, 10.713, 1.131], [1.637, 3.525, 3.863], [9.377, 6.898, 11.146], [10.331, 8.89, 14.072], [12.541, 11.269, 12.115], [10.562, 4.915, 13.832], [13.924, 9.928, 0.305], [8.094, 8.34, 6.938], [13.028, 7.405, 12.407], [14.718, 1.766, 6.505], [3.286, 6.65, 2.101], [4.709, 3.219, 1.488], [1.354, 3.68, 0.168], [2.39, 9.029, 12.632], [1.225, 12.672, 13.021], [3.242, 1.68, 12.775], [5.05, 9.391, 4.468], [6.421, 11.958, 1.877], [3.678, 11.81, 9.898], [5.769, 8.931, 10.685], [6.346, 0.274, 14.369], [11.957, 14.701, 9.573], [6.079, 9.009, 14.539]], "Si": [[2.672, 11.046, 13.664], [10.835, 6.967, 12.917], [12.469, 9.379, 13.412], [5.095, 10.98, 0.322], [1.237, 2.83, 12.839], [0.731, 3.833, 5.922]], "Te": [[6.024, 4.235, 8.518], [12.095, 7.168, 2.142], [8.47, 12.425, 7.584], [0.21, 13.661, 9.232], [14.558, 13.002, 2.769], [2.407, 2.661, 9.557], [7.299, 3.543, 10.846], [2.266, 5.102, 7.478], [2.514, 11.371, 6.337], [11.567, 11.588, 8.016], [10.234, 8.962, 9.872], [0.176, 9.426, 9.121], [0.78, 7.104, 1.995], [11.814, 13.424, 5.967], [4.562, 5.681, 13.072], [11.644, 7.334, 8.015], [8.295, 8.13, 2.793], [5.874, 0.015, 3.77], [12.951, 13.841, 0.697], [2.644, 14.334, 1.135], [10.67, 11.344, 2.331], [3.067, 14.592, 3.803], [8.702, 2.411, 2.146], [1.133, 4.639, 11.112], [9.599, 5.078, 5.112], [8.353, 11.333, 11.735], [11.552, 3.969, 10.092], [12.046, 1.907, 3.882], [12.969, 3.27, 1.682], [13.463, 9.614, 5.009], [8.996, 10.846, 4.456], [4.273, 8.007, 8.838], [10.304, 0.163, 13.288], [13.95, 1.386, 12.749], [7.224, 5.498, 13.851], [13.574, 5.447, 5.425], [9.253, 1.841, 7.276], [5.683, 2.606, 4.908], [7.155, 5.59, 1.816], [9.29, 14.48, 2.429], [1.889, 7.521, 6.057]]}}, "structure_relaxed_by_dft": {"cubic_cell_side_angstrom": 14.833, "positions_angstrom": {"Ge": [[10.583, 7.427, 4.301], [9.947, 0.305, 10.818], [6.696, 2.232, 7.208], [14.637, 4.875, 3.054], [4.665, 8.32, 12.809], [10.917, 9.313, 6.223], [0.271, 1.372, 8.878], [8.28, 13.4, 10.135], [6.323, 1.567, 1.408], [9.203, 6.109, 7.671], [13.174, 1.863, 10.35], [2.604, 13.076, 8.26], [12.654, 11.841, 4.129], [13.913, 11.999, 13.983], [2.972, 2.088, 0.342], [9.784, 12.422, 13.889], [11.612, 3.442, 6.008], [14.403, 11.213, 7.313], [3.766, 7.324, 4.361], [2.693, 10.001, 8.7], [6.814, 7.912, 5.042], [7.816, 13.435, 0.373], [10.681, 4.891, 1.523], [9.542, 2.527, 9.794], [5.764, 0.133, 8.09]], "Se": [[6.134, 14.476, 10.364], [3.45, 0.35, 7.498], [4.625, 12.092, 13.181], [5.545, 5.898, 5.144], [6.326, 13.166, 6.703], [2.891, 10.806, 1.126], [1.621, 3.507, 3.875], [9.394, 6.908, 11.17], [10.309, 8.849, 14.156], [12.474, 11.292, 12.207], [10.608, 4.876, 13.834], [13.916, 9.946, 0.336], [8.053, 8.317, 7.006], [13.029, 7.452, 12.447], [14.787, 1.652, 6.517], [3.199, 6.688, 2.12], [4.706, 3.297, 1.399], [1.322, 3.812, 0.102], [2.367, 9.058, 12.661], [1.156, 12.691, 13.049], [3.189, 1.694, 12.82], [5.025, 9.382, 4.487], [6.373, 12.053, 1.871], [3.834, 11.812, 9.837], [5.79, 8.989, 10.769], [6.289, 0.277, 14.303], [11.991, 14.734, 9.643], [6.013, 9.04, 14.68]], "Si": [[2.633, 11.083, 13.687], [10.843, 6.951, 12.961], [12.437, 9.391, 13.494], [5.047, 11.048, 0.337], [1.196, 2.854, 12.851], [0.691, 3.742, 5.938]], "Te": [[6.199, 4.481, 8.426], [12.102, 7.111, 2.159], [8.587, 12.402, 7.729], [0.296, 13.622, 9.312], [14.6, 12.974, 2.811], [2.469, 2.603, 9.546], [7.344, 3.578, 10.759], [2.269, 5.052, 7.453], [2.53, 11.27, 6.363], [11.72, 11.62, 8.156], [10.269, 8.895, 9.837], [0.225, 9.481, 9.287], [0.69, 7.132, 2.068], [12.062, 13.456, 6.099], [4.581, 5.749, 13.144], [11.756, 7.274, 8.051], [8.339, 8.218, 2.894], [5.891, 0.065, 3.696], [13.003, 13.853, 0.76], [2.588, 14.478, 1.1], [10.648, 11.544, 2.446], [3.07, 14.674, 3.764], [8.635, 2.529, 1.962], [1.1, 4.557, 11.009], [9.549, 5.037, 5.114], [8.422, 11.451, 11.791], [11.738, 3.989, 9.938], [12.06, 1.814, 3.873], [13.048, 3.181, 1.719], [13.506, 9.571, 5.083], [8.925, 10.859, 4.46], [4.3, 7.962, 8.994], [10.318, 0.198, 13.354], [13.957, 1.406, 12.806], [7.268, 5.565, 13.836], [13.538, 5.327, 5.414], [9.23, 1.657, 7.315], [5.737, 2.634, 4.841], [7.445, 5.591, 1.759], [9.271, 14.617, 2.311], [1.814, 7.45, 6.071]]}}, "run_times": ["melt and quench on a learned NEP in LAMMPS, and an anneal on PET-MAD-S 1.6, 6 runs (100 atoms): 1,037 to 1,183 s each on 4 vCPUs (AMD EPYC).", "r²SCAN+rVV10 relaxation in VASP, 6 runs (100 atoms): 692 to 1,459 s each on 16 vCPUs (AMD EPYC, Intel Xeon).", "r²SCAN response to a field in VASP, 4 runs (100 atoms): 2,112 to 3,708 s each on 16 vCPUs (AMD EPYC).", "r²SCAN+rVV10 force constants in VASP, 4 runs (100 atoms): 742 to 904 s each on 16 vCPUs (AMD EPYC).", "r²SCAN+rVV10 elastic constants in VASP, 6 runs (100 atoms): 813 to 1,471 s each on 16 vCPUs (AMD EPYC, Intel Xeon).", "HSE06 levels in VASP, 4 runs (100 atoms): 189 to 248 s each on 16 vCPUs (AMD EPYC, Intel Xeon).", "r²SCAN optical spectrum in VASP, 4 runs (100 atoms): 573 to 867 s each on 16 vCPUs (AMD EPYC, Intel Xeon)."]}